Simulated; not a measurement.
{"formula": "FePd5Ag2", "space_group": "I4/mmm", "property": "magnetocrystalline anisotropy and orbital moments", "method": {"name": "r²SCAN with spin–orbit coupling, in the projected form, by second variation, summed by tetrahedra", "program": "dft", "known_error": "On 20 ferromagnetic metals in our tests, given their measured structures and orders, it had the measured easy direction for 16 and the anisotropy constant within a factor of two for 10, but another order can reverse its sign. r²SCAN has no unique form for spins that can tilt. On 60 random magnets with small cells, in the DFT code but with smearing, older PAW data and coarser k-meshes, the spin–orbit part in its multicollinear form, which we trust less, differed from the projected form's by a median of 21%, and had the other sign for 6. In the projected form, second variation came within 10% of self-consistent runs for 56 of the 58 of those that had both."}, "notes": ["The anisotropy is for 0 K, and includes the dipolar energy. We haven't tested the orbital moments against measurements.", "An element's sites are numbered as they come in the structure.", "The remaining notes are on the crystal's structure and ground state.", "r²SCAN puts the magnetic metals Cr, Fe and Co too low in energy beside many of their compounds, so one that has been made can seem unstable, most of all where that element is among its competing phases.", "r²SCAN can give a metal moments that are too large, or that the real one lacks, and can choose the wrong order."], "structure": {"cell": {"a": 3.973, "c": 15.431}, "sites": [["Fe", "2a", 0, 0, 0], ["Pd", "2b", 0, 0, 0.5], ["Pd", "8g", 0, 0.5, 0.1178], ["Ag", "4e", 0, 0, 0.2499]], "relaxed_in": "r²SCAN", "starting_structure": "a calculated one from the Alexandria database"}, "values": {"anisotropy_constant_MJ_per_m3": -0.96, "anisotropy_energy_meV_per_magnetic_atom": -0.73, "easy_plane_at_right_angles_to": "c", "direction_is_clear_of_the_k_point_error": true, "orbital_moments_μB": {"spins along c": {"Fe": 0.055, "Pd1": 0.02, "Pd2": 0.03}, "spins along a": {"Fe": 0.064, "Pd1": 0.025, "Pd2": 0.028}}}, "ground_state": {"method": "r²SCAN", "program": "dft", "energy_above_hull_meV_per_atom": 13, "magnetic_order": "antiferromagnetic"}, "notes_on_the_results": {"notes": ["In the calculated order, spins are parallel out to 7.95 Å, and opposed in all of the Fe–Fe pairs at 8.21 Å and in none at 8.88 Å. The real crystal's pattern can be another.", "Spin–orbit coupling is added to the collinear state by second variation. In r²SCAN the spin moments within atomic spheres are Fe ±3.60, Pd1 ±0.24, Pd2 ±0.24 μB.", "The spins lie in the plane at right angles to c. Along c they cost 0.73 meV per magnetic atom more, so K = −0.96 MJ/m³, to within about 0.02 from the k-points and how they are summed.", "In meV per magnetic atom, the energy along a less that along c is made of −0.63 from spin–orbit coupling in second variation with smearing, +0.00 from removing the smearing and −0.10 from the dipolar fields between the atoms (without a sample's shape). Half the change in each element's spin–orbit energy is Fe −0.19, Pd −0.44, Ag +0.00. That splits what two elements cause together equally between them, and would add up to the first part if second order were exact.", "Orbital moments are means over a site's atoms, projected on orthogonalised (Löwdin) atomic orbitals, in second variation, and positive where parallel to the atom's spin.", "The dipolar part is summed over the spin density of the run without spin–orbit coupling. It leaves out each atom's field on itself, taking an atom to be all the points that lie nearest to it.", "In its projected form, r²SCAN sees the spin density only along the direction that is being tested, so a tilt of the spins away from that direction has no exchange field.", "The finest k-mesh has 1,600 points. The directions' energies are summed on it by tetrahedra, which have no smearing but converge more slowly with the k-mesh. The density, the spin and orbital moments and the elements' shares have a Gaussian smearing of 0.1 eV. The PAW data and the cutoff, of 561 eV, are the defaults of the DFT code."]}, "run_times": {"this_property": ["r²SCAN single point (16 atoms, 200 k-points, spin-polarised): 24 s on 8 vCPUs (Intel Xeon).", "NumPy and SciPy, dipolar sum over the spin density: 6 s on 8 vCPUs (Intel Xeon).", "r²SCAN single point with force-theorem magnetic anisotropy, continued from the converged state (16 atoms, 200 k-points, 1,600-point k-mesh for the non-self-consistent bands, spin-polarised): 6.0 min on 8 vCPUs (Intel Xeon).", "Together these used 52 vCPU-minutes."]}}